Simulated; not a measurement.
{"formula": "TiFePd14", "space_group": "P4/mmm", "property": "plasma frequency and Fermi velocity", "method": {"name": "r²SCAN", "program": "The DFT code and BoltzTraP2 26.3.1", "known_error": "In our tests on 28 metals, its plasma frequencies missed the measured ones by 13% in the median and were mostly too high, most of all in the magnets Fe and FeSn, at 1.7 and 2.6 times the measured."}, "notes": ["The sums over the Fermi surface are at 300 K, without spin–orbit coupling. The plasma frequency is Drude's, unscreened. All electrons are taken to have one mean free path λ, which isn't calculated. Correlations that make electrons heavier are left out.", "These are the figures of the magnetic order that is given, and can change much with that order.", "The remaining notes are on the crystal's structure and ground state.", "r²SCAN puts the magnetic metals Cr, Fe and Co too low in energy beside many of their compounds, so one that has been made can seem unstable, most of all where that element is among its competing phases.", "r²SCAN can give a metal moments that are too large, or that the real one lacks, and can choose the wrong order."], "caution": "Some of these results are doubtful; see the notes after them.", "values": {"plasma_frequency_eV": 4.16, "rms_fermi_velocity_1e5_m_per_s": 3.44, "resistivity_times_mean_free_path_1e-16_ohm_m2": 12.0, "lowest_plasma_frequency_eV": 3.76, "highest_plasma_frequency_eV": 4.35, "resistivity_times_mean_free_path_along_best_axis_1e-16_ohm_m2": 11.2, "resistivity_times_mean_free_path_along_worst_axis_1e-16_ohm_m2": 14.1, "spin_polarisation_of_current_percent": 4}, "structure": {"cell": {"a": 5.523, "c": 7.748}, "sites": [["Ti", "1a", 0, 0, 0], ["Fe", "1c", 0.5, 0.5, 0], ["Pd", "1b", 0, 0, 0.5], ["Pd", "1d", 0.5, 0.5, 0.5], ["Pd", "2e", 0, 0.5, 0.5], ["Pd", "2f", 0, 0.5, 0], ["Pd", "8r", 0.2496, 0.2496, 0.2416]], "relaxed_in": "r²SCAN", "starting_structure": "a calculated one from the Alexandria database"}, "ground_state": {"method": "r²SCAN", "program": "dft", "energy_above_hull_meV_per_atom": 26, "magnetic_order": "ferromagnetic"}, "notes_on_the_results": {"notes": ["The plasma frequency is 4.35 eV in the ab plane and 3.76 along c, with a root mean square of 4.16.", "The resistivity times λ is 11.2 × 10⁻¹⁶ Ω m² in the ab plane and 14.1 along c, with a harmonic mean of 12.0.", "The mean plasma frequency is 3.01 eV for the majority spin and 2.88 eV for the minority spin, which add in squares. In these sums the two spins have 0.30 and 0.52 states per eV and atom, with root-mean-square velocities of 4.12 and 2.99 × 10⁵ m/s. With one relaxation time, the current's spin polarisation is 4%, in favour of the majority spin.", "A check of the slopes at some points suggests that the interpolation makes the plasma frequency about 4% too low."]}, "run_times": {"this_property": ["r²SCAN single point with band energies, 79 runs (16 atoms, 1,152 k-points, spin-polarised): from 42 s (bands at 160 k-points) to 3.9 min (bands at 262 k-points) on 16 vCPUs, summing to 2.0 h.", "BoltzTraP2, band interpolation and Boltzmann transport, 5 runs (16 atoms, 30 bands): from 6 s (40 irreducible k-points) to 28 s (1,443 irreducible k-points) on 4 vCPUs (Intel Xeon), summing to 68 s.", "BoltzTraP2, band interpolation and Boltzmann transport, 2 runs (16 atoms, 30 bands): 91 s (3,825 irreducible k-points) and 12 min (10,500 irreducible k-points) on 32 vCPUs (AMD EPYC).", "Together these used 39 vCPU-hours."]}}